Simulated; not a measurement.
{"formula": "Na2Ti3O7", "space_group": "P2_1/m", "property": "the electronic and static permittivities, Born charges and optical vibrations at Γ", "method": {"name": "the dielectric response, starting from the crystal as relaxed in r²SCAN", "program": "our DFT code", "run_in": "r²SCAN", "as_run": ["Our DFT code calculated the response to a field and the vibrations at Γ by perturbation theory in r²SCAN, for the relaxed crystal."], "by_quantity": ["birefringence: r²SCAN, of the electrons alone, at long wavelengths; in size", "refractive index: r²SCAN, of the electrons alone, at long wavelengths"], "in_general": "Perturbation theory gives the electronic permittivity and, except in most magnets, the Born charges. Where it can't take the ground state's functional, another stands in. Harmonic vibrations give the ions' part. Against measurements, r²SCAN's electronic permittivity was typically 5% off (HSE06's 2%), at worst 31% high or 66% low, and the top frequency 3%. Across 120 crystals, r²SCAN's static permittivity was typically 4% off below 20, and 21% above. Our DFT code gives the electrons' response and force constants. A repeat uses VASP. Our own scripts take slopes where runs give only forces or Berry phases, impose symmetry and sum rules, find the modes, and apply Gonze and Lee's formulas."}, "notes": ["Our DFT code calculated the response to a field and the vibrations at Γ by perturbation theory in r²SCAN, for the relaxed crystal."], "values": {"electronic_permittivity": 4.18, "static_permittivity": 25.8, "refractive_index": 2.045, "birefringence": 0.267, "lowest_optical_vibration_at_Γ_in_cm⁻¹": 70, "highest_vibration_at_Γ_without_the_longitudinal_shift_in_cm⁻¹": 910, "highest_vibration_at_Γ_with_the_longitudinal_shift_in_cm⁻¹": 955}, "structure": {"cell": {"a": 8.551, "b": 3.784, "c": 9.137, "beta": 101.72}, "sites": [["Na", "2e", -0.0015, 0.25, 0.1585], ["Na", "2e", 0.1811, 0.25, 0.5854], ["Ti", "2e", 0.5313, 0.25, 0.2802], ["Ti", "2e", 0.6473, 0.25, 0.985], ["Ti", "2e", 0.7496, 0.25, 0.6763], ["O", "2e", 0.3034, 0.25, 0.3171], ["O", "2e", 0.415, 0.25, 0.0436], ["O", "2e", 0.5153, 0.25, 0.7535], ["O", "2e", 0.6497, 0.25, 0.4626], ["O", "2e", 0.7189, 0.25, 0.1876], ["O", "2e", 0.8255, 0.25, 0.9087], ["O", "2e", 0.9445, 0.25, 0.6532]], "relaxed_in": "r²SCAN", "starting_structure": "a measured one from the Crystallography Open Database"}, "notes_on_the_results": {"notes": ["Electronic permittivity ε∞, with the ions held: 4.42 along b, and from 3.52 to 4.60 in the plane of a and c, with a mean of 4.18. Well below the gap and above the vibrations, the mean gives a refractive index of 2.045, and the birefringence is 0.267.", "Born charges in e, as means over directions, with their range over an element's sites: Na +1.19 to +1.20, Ti +4.55 to +4.97, O −2.68 to −1.96.", "Static permittivity, with the ions free and the cell held: 22.9 along b, and from 9.04 to 45.5 in the plane of a and c, with a mean of 25.8. Of the 21.6 that the ions add to the mean, 5.83 comes from the vibration at 70 cm⁻¹ (kinetic energy 87% Na), 2.43 from that at 230 cm⁻¹ (35% Na, 34% O and 32% Ti) and 2.30 from that at 199 cm⁻¹ (56% Na, 22% O and 22% Ti). The polar vibrations' mean frequency, weighted by what each adds and taken over inverse squares, is 120 cm⁻¹.", "Optical vibrations at Γ, without the longitudinal shift, run from 70 to 910 cm⁻¹, and number 69. The lowest one's kinetic energy is 91% Na, and the highest one's 82% O and 18% Ti. With the field that a long polar wave brings, the highest frequency in any direction is 955 cm⁻¹."]}, "run_times": {"this_calculation": ["Our DFT code, r²SCAN DFPT Γ-point phonons, permittivity and Born charges with their ground state (24 atoms, 36 k-points, 96-point k-mesh for the field's response in a reduced basis): 8.8 min on 16 vCPUs (AMD EPYC)."]}}